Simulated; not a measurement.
{"formula": "C20H15NO3", "space_group": "P-1", "property": "spin–orbit splittings at the band edges", "method": {"name": "r²SCAN with spin–orbit coupling", "program": "dft", "known_error": "In our tests on 11 semiconductors with no atom heavier than tellurium, r²SCAN's split-off energies were typically 5% under the measured ones (in Carrier and Wei, arXiv:cond-mat/0403409), while its gaps are usually too narrow, and its spin splittings have had only one test against measurement (Sakano et al., arXiv:1205.3005)."}, "notes": ["The bands, and so the gap, were made self-consistent with spin–orbit coupling, with no atom moved.", "The crystal has an inversion, which with time reversal keeps every level twofold, so no band's spins are split.", "Coordinates of k are in the reciprocal axes of the conventional cell.", "The remaining notes are on the crystal's structure and ground state.", "In a crystal of molecules, the gap in r²SCAN+rVV10 was typically 35 to 45% narrower than by G₀W₀ in our tests."], "values": {"r²SCAN_gap_without_the_coupling_eV": 2.14, "r²SCAN_gap_with_the_coupling_eV": 2.14, "valence_top_at": "near k = (−0.06, 0.46, 0.5)", "conduction_bottom_at": "near k = (0.5, 0.42, 0.29)", "valence_spin_splitting_meV": 0, "valence_spin_splitting_coefficient_α_eV_Å": 0, "conduction_spin_splitting_meV": 0, "conduction_spin_splitting_coefficient_α_eV_Å": 0}, "structure": {"cell": {"a": 6.837, "b": 9.074, "c": 12.739, "alpha": 73.58, "beta": 76.69, "gamma": 78.61}, "sites": [["C", "2i", 0.0408, 0.1793, 0.3244], ["C", "2i", 0.0373, 0.7443, 0.501], ["C", "2i", 0.0858, 0.8165, 0.5732], ["C", "2i", 0.1402, 0.3228, 0.4674], ["C", "2i", 0.1869, 0.4764, 0.8339], ["C", "2i", 0.2196, 0.2461, 0.2935], ["C", "2i", 0.1903, 0.4152, 0.7426], ["C", "2i", 0.2015, 0.381, 0.9371], ["C", "2i", 0.2075, 0.2585, 0.7566], ["C", "2i", 0.2207, 0.2179, 0.9545], ["C", "2i", 0.2232, 0.1556, 0.8623], ["C", "2i", 0.2441, -0.005, 0.8804], ["C", "2i", 0.2582, 0.9715, 0.0732], ["C", "2i", 0.2683, 0.3175, 0.3665], ["C", "2i", 0.2611, 0.8995, 0.9857], ["C", "2i", 0.2804, 0.8755, 0.1802], ["C", "2i", 0.2702, 0.893, 0.5429], ["C", "2i", 0.2847, 0.7352, 0.0091], ["C", "2i", 0.3009, 0.7177, 0.1992], ["C", "2i", 0.3034, 0.6462, 0.1134], ["H", "2i", 0.0002, 0.1223, 0.27], ["H", "2i", 0.1352, 0.743, 0.4214], ["H", "2i", 0.1798, 0.3799, 0.5221], ["H", "2i", 0.1713, 0.6012, 0.8208], ["H", "2i", 0.1761, 0.4947, 0.6624], ["H", "2i", 0.1987, 0.4271, 1.0073], ["H", "2i", 0.2087, 0.2087, 0.6884], ["H", "2i", 0.251, 0.9445, 0.8116], ["H", "2i", 0.2837, 0.929, 0.2458], ["H", "2i", 0.2919, 0.6827, 0.9415], ["H", "2i", 0.3194, 0.6451, 0.2809], ["H", "2i", 0.2956, 0.1973, 0.1472], ["H", "2i", 0.3235, 0.5206, 0.131], ["H", "2i", 0.4086, 0.3675, 0.3421], ["H", "2i", 0.4989, 0.9473, 0.4286], ["O", "2i", 0.3148, 0.9576, 0.6057], ["O", "2i", 0.3486, 0.2448, 0.1972], ["O", "2i", 0.3816, 0.8865, 0.4448], ["N", "2i", 0.2385, 0.1264, 0.0561]], "relaxed_in": "r²SCAN+rVV10", "starting_structure": "a measured one from the Crystallography Open Database"}, "ground_state": {"method": "r²SCAN+rVV10", "program": "dft", "energy_above_hull_meV_per_atom": 175, "magnetic_order": "none"}, "notes_on_the_results": {"notes": ["Without the coupling, neither edge is a threefold level that lies clear of the other bands, so no split-off energy is given.", "The remaining notes are on the crystal's structure and ground state.", "Its volume ends 7% smaller than in the measured structure from which it began. The calculation leaves out thermal and zero-point expansion."]}, "run_times": {"this_property": ["r²SCAN single point, 2 runs (78 atoms): 9 s (18 k-points) and 41 s (64 k-points) on 16 vCPUs.", "r²SCAN single point with band energies, 3 runs (78 atoms, 18 k-points): from 20 s (bands at 15 k-points) to 49 s (bands at 68 k-points) on 16 vCPUs (Intel Xeon), summing to 1.9 min.", "r²SCAN+SOC single point with band energies (78 atoms, 18 k-points, with a search for the band edges over many further k-points): 75 s on 16 vCPUs (Intel Xeon).", "Together these used 64 vCPU-minutes."]}}